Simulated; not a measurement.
{"formula": "C8H16CoO12", "space_group": "P-1", "property": "surface energy and band edges", "of": {"face": "(1 0 -1)", "terminations": ["H (out of CH2O), with HO (out of CoH4O2) at 0.64 Å, H (out of C4H2) at 1.84 Å, O (out of C2O3) at 2.24 Å, H at 2.41 Å, CoH (out of CoH4O2) at 2.74 Å, HO at 3.02 Å, HO at 3.16 Å, O at 3.31 Å, CHO (out of CH2O) at 3.43 Å and H at 3.68 Å beneath it as cut", "H (out of CH2O), with H3O2 (out of CoH4O2) at 0.73 Å, C2O2 (out of C2O3) at 1.21 Å, C4H (out of C4H2) at 1.75 Å, C2O3 at 2.24 Å, H at 2.41 Å, CoH3O (out of CoH4O2) at 2.69 Å, HO at 3.01 Å, HO at 3.16 Å, O at 3.31 Å, CHO (out of CH2O) at 3.43 Å and H at 3.68 Å beneath it as cut"]}, "method": {"name": "r²SCAN+U+rVV10 (U = 2.3 eV on Co) on a slab", "program": "dft"}, "notes": ["The cut isn't flat, but goes round some atoms.", "The cut breaks 0.8 Co–O (2.08 Å) bonds per nm², besides 8.3 H···O (1.67 to 2.09 Å) hydrogen bonds, for the two new faces together.", "The slab's two sides differ, so its energy and stress are their means, and any pair of numbers is in the order of the terminations.", "With a U, the d or f electrons at a face may have several states, and no other was sought.", "The slab is bare and stoichiometric. A learned potential (PET-OMat) chose its cut.", "The remaining notes are on the crystal's structure and ground state.", "In our tests on oxides, the gap in r²SCAN with a U missed measured ones by 0.5 eV on average, and was about as often too wide as too narrow.", "r²SCAN+U+rVV10 can choose the wrong magnetic order, or give one to a crystal that really has none."], "caution": "Some of these results are doubtful; see the notes after them.", "structure": {"cell": {"a": 6.619, "b": 8.53, "c": 12.213, "alpha": 87.95, "beta": 85.75, "gamma": 71.15}, "sites": [["Co", "2i", 0.0309, 0.4971, 0.2042], ["H", "2i", 0.1199, 0.7322, 0.8885], ["H", "2i", 0.1235, 0.2019, 0.1446], ["H", "2i", 0.1013, 0.3125, 0.9742], ["H", "2i", 0.1305, 0.2136, 0.8625], ["H", "2i", 0.1702, 0.6954, 0.4907], ["H", "2i", 0.1708, 0.9125, 0.7365], ["H", "2i", 0.2533, 0.6119, 0.6915], ["H", "2i", 0.2737, 0.4446, 0.6356], ["H", "2i", 0.2612, 0.3742, 0.4302], ["H", "2i", 0.4235, 0.8529, 0.8648], ["H", "2i", 0.3345, 0.6055, 0.1228], ["H", "2i", 0.3646, 0.8847, 0.162], ["H", "2i", 0.3685, 0.7966, 0.9835], ["H", "2i", 0.4255, 0.4113, 0.1074], ["H", "2i", 0.4307, 0.2555, 0.8826], ["H", "2i", 0.5002, 0.8398, 0.3355], ["C", "2i", 0.002, 0.0847, 0.5951], ["C", "2i", 0.0086, 0.1756, 0.695], ["C", "2i", 0.0955, 0.8284, 0.4956], ["C", "2i", 0.0976, 0.9114, 0.5907], ["C", "2i", 0.3116, 0.1669, 0.305], ["C", "2i", 0.4092, 0.0822, 0.405], ["C", "2i", 0.4086, 0.1727, 0.4996], ["C", "2i", 0.5013, 0.9104, 0.4073], ["O", "2i", 0.0138, 0.2952, 0.1094], ["O", "2i", 0.0625, 0.6693, 0.308], ["O", "2i", 0.0889, 0.09, 0.7789], ["O", "2i", 0.1575, 0.3095, 0.897], ["O", "2i", 0.2183, 0.3229, 0.3107], ["O", "2i", 0.1948, 0.8255, 0.678], ["O", "2i", 0.2536, 0.4984, 0.7067], ["O", "2i", 0.295, 0.5078, 0.1059], ["O", "2i", 0.3232, 0.0867, 0.2181], ["O", "2i", 0.3234, 0.3399, 0.5027], ["O", "2i", 0.3629, 0.7762, 0.9045], ["O", "2i", 0.4117, 0.7845, 0.1178]], "relaxed_in": "r²SCAN+U+rVV10 (U = 2.3 eV on Co)", "starting_structure": "a measured one from the Crystallography Open Database", "slab": {"atoms": 222, "thickness_A": 16.3, "surface_cell": {"a": 8.53, "b": 14.32, "gamma": 79.6}}}, "values": {"mean_surface_energy_J_per_m2": null, "ionisation_energy_eV": null, "electron_affinity_eV": null}, "ground_state": {"method": "r²SCAN+U+rVV10", "program": "dft", "energy_above_hull_meV_per_atom": 83, "magnetic_order": "antiferromagnetic", "kind_of_order_is_decided_in_this_method": false}, "notes_on_the_results": {"notes": ["Those differ slightly, which adds to the error of any difference between the runs, and can by itself fail a check.", "As cut, the slab seems to have an electric field inside, from a polar cut or from charge that passes between its sides, and it wasn't relaxed. Another termination of this face needn't have one. Such a field tilts a slab's levels, and makes its energy depend on its thickness. So its figures are unreliable, and none is given as a value.", "The remaining notes are on the crystal's structure and ground state.", "Its volume ends 7% smaller than in the measured structure from which it began. The calculation leaves out thermal and zero-point expansion.", "The magnetic order is undecided, since the lowest states are too close to rank with confidence."], "on_the_method": {"known_error": "None applies, since it gives no value."}}, "run_times": {"this_property": ["The learned potential PET-OMat, first guess at the structure, which DFT may not use (74 atoms): 44 s on 4 vCPUs (AMD EPYC).", "The learned potential PET-OMat, screening and relaxations of candidate slabs, 10 runs: from 7 s (at most 96 atoms) to 29 min (at most 200 atoms, 9 faces) on 16 vCPUs, summing to 84 min.", "r²SCAN+U+rVV10 relaxation in a fixed cell, 3 runs (spin-polarised): from 94 s (74 atoms, 6 k-points, cell with vacuum, 8 steps) to 2.0 min (148 atoms, 6 k-points, cell with vacuum, 7 steps) on 16 vCPUs (AMD EPYC), summing to 5.6 min.", "r²SCAN+U+rVV10 single point, 18 runs (spin-polarised): from 19 s (74 atoms, 4 k-points, cell with vacuum) to 15 min (74 atoms, 336 k-points) on 16 vCPUs, summing to 98 min.", "r²SCAN+U+rVV10 single point, 5 runs (222 atoms, spin-polarised, cell with vacuum): from 19 min to 69 min (both of those: 28 k-points) on 32 vCPUs, summing to 3.3 h.", "r²SCAN+U+rVV10 single point with band energies, 2 runs (spin-polarised): 31 s (74 atoms, 18 k-points, bands at 1 k-point) and 4.3 min (148 atoms, 12 k-points, bands at 20 k-points, cell with vacuum) on 16 vCPUs (AMD EPYC).", "HSE06 single point with band energies (74 atoms, 18 k-points, bands at 3 k-points, spin-polarised): 2.7 min on 32 vCPUs (Intel Xeon).", "HSE06 single point (74 atoms, 4 k-points, spin-polarised, cell with vacuum): 1.7 min on 16 vCPUs (AMD EPYC).", "r²SCAN+U+rVV10 single point, with its SCF unconverged, 2 runs (222 atoms, spin-polarised, cell with vacuum): 25 min (6 k-points) and 5.0 h (35 k-points) on 32 vCPUs (Intel Xeon).", "r²SCAN+U+rVV10 single point, out of memory (222 atoms, 35 k-points, spin-polarised, cell with vacuum): 64 s on 32 vCPUs (Intel Xeon).", "r²SCAN+U+rVV10 single point, 3 runs (222 atoms, spin-polarised, cell with vacuum): from 79 min (6 k-points) to 3.0 h (35 k-points) on 32 vCPUs, summing to 6.5 h.", "Together these used 540 vCPU-hours.", "These runs were for 8 cuts of its faces together."]}}